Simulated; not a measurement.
{"material": "amorphous Lu₀.₆Ta₀.₄O₁.₉ on monolayer WSe₂", "family": "amorphous insulators on monolayer channels", "design": {"channel": "WSe2", "host": "Lu", "guest": "Ta", "share": 0.4, "nitrogen": 0}, "what": "one periodic stack of amorphous Lu₀.₆Ta₀.₄O₁.₉ and monolayer WSe₂, with two interfaces", "formula": "Lu24Ta16W12H8O80Se24", "method": "A stack is periodic, with one perfect trigonal prismatic sheet of 12 formula units between the two faces of a film of the insulator. The film was melted and quenched alone by the learned potential PET-MAD, with every mass set to 25 u, and four hydrogens on each face, which extra anions balance (two H₂O in an oxide). Restraints kept it within 21 Å, the anions apart, and each hydrogen on an anion near its face. That potential, with D3's dispersion, laid the sheet on the film and set the stack's height. Then r²SCAN+rVV10 relaxed its atoms for up to about eight steps at Γ, and r²SCAN at one other k-point lined up the sheet and the film's middle by the potentials at their atoms. The insulator's edges are medians over 6 cells of the glass alone, which PET-MAD quenched and r²SCAN relaxed. They are from PBE0 with 1/ε∞ of exact exchange, in one snapshot of PET-MAD's zero-point and 300 K vibrations. The sheet is cut from the 2H crystal, as r²SCAN+rVV10 relaxes that. Its edges are the free sheet's in HSE06, each moved as spin–orbit coupling moves r²SCAN's. The code is our DFT code, but for the crystal, the spin–orbit shifts and the glass's ε∞, which are VASP's.", "check_against_measurements": {"summary": "This method failed its check, against 20 barriers for holes by photoemission on MoS₂ and WS₂ of one or more layers. A change of insulator was 1.31 eV off (root mean square), where 0.5 was allowed and predicting no change gives 1.28. The values were 1.0 eV off, and the worst, one each of TiO₂ and ZnO, 2.5 eV. Three changes of channel on silica were 0.95 eV off, against 0.57. Six conduction edges by internal photoemission were from 0.4 eV too low to 1.4 eV too high. These figures are from before hydrogen was tethered to the anions in the melt. The channel's gap, which the barrier for electrons subtracts, is unchecked, as are the density, the permittivity and the bonds.", "properties": {}}, "caveats": ["The barriers rest on the dipoles of the film's faces, which the potential and the assumed amount of hydrogen set, and the standard errors leave that out. The potential feels no long-range field, and nothing keeps a film unpolarised. So a stack's barriers are for the film's middle, between faces whose own can differ by 2 eV. An insulator that is grown on a sheet may meet it quite differently, and its screening of the sheet's gap isn't included.", "A stack has a gap if r²SCAN gives it over 0.3 eV at its one k-point. The others are averaged in, and the mean is unsound if they are the majority.", "By our own rule, a cell is partly crystallised if its cations' strongest Bragg peak is over half a perfect crystal's. Glassy ones have 0.15 to 0.4 of it, and some lie between.", "The hybrid's gaps of these glasses can miss those of real films by about 2 eV either way. Silica's is 9.9 eV against a measured 8.9 (Afanas'ev and Stesmans, 2000).", "The quick quench leaves defects in some films, such as molecules of water, or silicon with under four anions."], "this_stack": {"electron_barrier_ev": 1.855, "hole_barrier_ev": 2.326, "r2scan_gap_at_one_k_point_ev": 2.28}, "mean_of_all_stacks": {"electron_barrier_ev": 1.62, "hole_barrier_ev": 2.561, "percent_with_a_gap": 100.0}, "partly_crystallised": false, "strongest_bragg_peak_of_the_cations": 0.299, "closest_pair_across_without_hydrogen": {"atoms": "Se–O", "angstrom": 2.91}, "hydrogens_on_no_anion": 0, "oxygens_with_two_or_more_hydrogens": 1, "quench_ps": 14.7, "structure_from_learned_potential": {"lattice_angstrom": [[11.424, 0.0, 0.0], [-5.712, 9.894, 0.0], [0.0, 0.0, 24.071]], "sites_fractional": [["W", 0.163, 0.6836, 0.0661], ["Se", 0.8273, 0.3494, 0.9964], ["Se", 0.8273, 0.3513, 0.135], ["W", 0.3279, 0.0169, 0.0665], ["Se", 0.9953, 0.684, 0.9976], ["Se", 0.9948, 0.6834, 0.1333], ["W", 0.1603, 0.1834, 0.0666], ["Se", 0.8276, 0.8506, 0.9975], ["Se", 0.8275, 0.8494, 0.1357], ["W", 0.3264, 0.5162, 0.0665], ["Se", 0.994, 0.183, 0.9973], ["Se", 0.9943, 0.1839, 0.1358], ["W", 0.4948, 0.8531, 0.0677], ["Se", 0.1608, 0.5158, 0.9973], ["Se", 0.1604, 0.5164, 0.1355], ["W", 0.4929, 0.3493, 0.0656], ["Se", 0.1619, 0.0181, 0.9974], ["Se", 0.1608, 0.0168, 0.1356], ["W", 0.6611, 0.6844, 0.0663], ["Se", 0.3258, 0.3494, 0.9972], ["Se", 0.3275, 0.3499, 0.1354], ["W", 0.8278, 0.0171, 0.0668], ["Se", 0.4938, 0.6877, 0.9994], ["Se", 0.4937, 0.6833, 0.1357], ["W", 0.6613, 0.1839, 0.0662], ["Se", 0.3293, 0.851, 0.9975], ["Se", 0.3266, 0.8504, 0.1361], ["W", 0.8258, 0.5154, 0.0653], ["Se", 0.4944, 0.1827, 0.997], ["Se", 0.4944, 0.1843, 0.1352], ["W", 0.9945, 0.8519, 0.0663], ["Se", 0.6593, 0.5172, 0.9965], ["Se", 0.6591, 0.5158, 0.1339], ["W", 0.9936, 0.3497, 0.0663], ["Se", 0.6612, 0.0167, 0.9977], ["Se", 0.6622, 0.0192, 0.1362], ["O", 0.1817, 0.52, 0.6653], ["Lu", 0.4549, 0.3214, 0.6851], ["O", 0.9073, 0.1345, 0.3331], ["Ta", 0.6915, 0.4697, 0.4691], ["Lu", 0.4084, 0.2788, 0.5505], ["Lu", 0.748, 0.4713, 0.7628], ["O", 0.783, 0.6002, 0.6896], ["Lu", 0.6361, 0.6795, 0.7014], ["Lu", 0.8975, 0.7847, 0.3681], ["O", 0.5546, 0.4818, 0.7487], ["O", 0.9532, 0.9085, 0.6445], ["O", 0.1441, 0.4541, 0.7763], ["O", 0.9961, 0.9382, 0.3069], ["O", 0.3106, 0.0596, 0.5418], ["O", 0.2908, 0.3711, 0.7069], ["O", 0.5545, 0.4804, 0.5127], ["O", 0.3428, 0.4547, 0.4091], ["Ta", 0.5302, 0.1491, 0.7889], ["O", 0.2144, 0.2443, 0.3082], ["O", 0.7723, 0.3661, 0.4338], ["O", 0.284, 0.2129, 0.6273], ["O", 0.6538, 0.8845, 0.7508], ["O", 0.0847, 0.0811, 0.4106], ["Ta", 0.0546, 0.107, 0.3365], ["Lu", 0.8916, 0.2548, 0.7418], ["O", 0.3392, 0.1614, 0.7438], ["O", 0.4208, 0.6059, 0.7932], ["O", 0.6726, 0.1127, 0.8088], ["O", 0.8234, 0.9594, 0.5269], ["Lu", 0.1624, 0.3213, 0.6222], ["Ta", 0.7705, 0.4604, 0.3021], ["O", 0.87, 0.3904, 0.8154], ["O", 0.3488, 0.9241, 0.4613], ["O", 0.8152, 0.8909, 0.8563], ["O", 0.9076, 0.1146, 0.7962], ["Ta", 0.7274, 0.9716, 0.8154], ["Ta", 0.8639, 0.7683, 0.8207], ["O", 0.9583, 0.4737, 0.7214], ["O", 0.5777, 0.4069, 0.4009], ["Lu", 0.7103, 0.979, 0.448], ["O", 0.2311, 0.6831, 0.3859], ["Ta", 0.0599, 0.6334, 0.4067], ["Lu", 0.2261, 0.0105, 0.4525], ["Lu", 0.0289, 0.1471, 0.4884], ["O", 0.3716, 0.1444, 0.3853], ["O", 0.6216, 0.0924, 0.4085], ["O", 0.5544, 0.8114, 0.3875], ["O", 0.5541, 0.8973, 0.5041], ["Lu", 0.8307, 0.2537, 0.3673], ["O", 0.0435, 0.1403, 0.5773], ["O", 0.0155, 0.3938, 0.5867], ["Ta", 0.6645, 0.2015, 0.6271], ["O", 0.2423, 0.6517, 0.8664], ["O", 0.0779, 0.8114, 0.4103], ["O", 0.7907, 0.4643, 0.5316], ["O", 0.6227, 0.2674, 0.7216], ["O", 0.8097, 0.6552, 0.4529], ["O", 0.8128, 0.3895, 0.6376], ["O", 0.4296, 0.5659, 0.3039], ["O", 0.8243, 0.8023, 0.751], ["O", 0.7445, 0.1174, 0.6745], ["O", 0.0064, 0.6613, 0.626], ["O", 0.0188, 0.2009, 0.6926], ["O", 0.5367, 0.2377, 0.4848], ["O", 0.8257, 0.8762, 0.4301], ["Lu", 0.5308, 0.641, 0.5689], ["O", 0.3663, 0.0255, 0.8232], ["O", 0.509, 0.0234, 0.6166], ["O", 0.0451, 0.5828, 0.4787], ["O", 0.0441, 0.9272, 0.5138], ["O", 0.3343, 0.4327, 0.5661], ["O", 0.041, 0.832, 0.8768], ["O", 0.7027, 0.6926, 0.3315], ["O", 0.7235, 0.1915, 0.557], ["O", 0.6526, 0.8277, 0.6318], ["Ta", 0.8589, 0.8214, 0.5019], ["O", 0.7117, 0.6079, 0.8376], ["O", 0.1986, 0.93, 0.6735], ["Lu", 0.9794, 0.7783, 0.6983], ["Lu", 0.3925, 0.7709, 0.4451], ["Ta", 0.5692, 0.7313, 0.3212], ["O", 0.814, 0.5892, 0.2428], ["Lu", 0.8557, 0.0144, 0.6231], ["Lu", 0.7348, 0.5255, 0.6066], ["Ta", 0.2914, 0.5264, 0.727], ["O", 0.5776, 0.3135, 0.8266], ["O", 0.869, 0.3867, 0.2821], ["Lu", 0.4901, 0.0378, 0.5252], ["Lu", 0.1387, 0.1604, 0.7569], ["O", 0.1108, 0.3684, 0.4865], ["Ta", 0.5511, 0.2127, 0.4045], ["O", 0.8743, 0.183, 0.4531], ["O", 0.4386, 0.5469, 0.8958], ["O", 0.8934, 0.5884, 0.3558], ["O", 0.3902, 0.625, 0.5008], ["O", 0.4522, 0.9983, 0.7304], ["Lu", 0.1495, 0.0126, 0.6002], ["Ta", 0.2623, 0.9503, 0.7476], ["O", 0.0184, 0.4395, 0.3815], ["Lu", 0.4839, 0.4398, 0.8313], ["Lu", 0.4067, 0.3795, 0.3427], ["Lu", 0.5385, 0.9016, 0.6793], ["Lu", 0.0758, 0.5866, 0.8048], ["Lu", 0.9103, 0.3675, 0.5038], ["O", 0.1969, 0.7639, 0.7567], ["O", 0.6538, 0.2757, 0.3357], ["Ta", 0.0065, 0.5049, 0.6437], ["O", 0.2603, 0.2918, 0.8254], ["O", 0.0922, 0.9485, 0.7733], ["O", 0.7509, 0.7019, 0.5581], ["O", 0.561, 0.8581, 0.862], ["O", 0.9384, 0.6625, 0.7877], ["Ta", 0.2939, 0.4337, 0.4833], ["Ta", 0.4143, 0.6777, 0.8626], ["O", 0.4351, 0.6833, 0.6916], ["O", 0.5635, 0.2974, 0.6125], ["O", 0.5746, 0.4162, 0.2807], ["O", 0.5533, 0.5293, 0.635], ["O", 0.258, 0.2433, 0.4872], ["O", 0.612, 0.8538, 0.2606], ["H", 0.1041, 0.4458, 0.3737], ["H", 0.5794, 0.4768, 0.2517], ["H", 0.892, 0.6206, 0.2191], ["H", 0.6954, 0.9367, 0.2543], ["H", 0.0441, 0.8157, 0.9165], ["H", 0.1283, 0.9047, 0.8644], ["H", 0.8253, 0.3426, 0.8487], ["H", 0.2135, 0.3238, 0.8487]]}, "structure_after_r2scan": {"lattice_angstrom": [[11.424, 0.0, 0.0], [-5.712, 9.894, 0.0], [0.0, 0.0, 24.071]], "sites_fractional": [["W", 0.0924, 0.6983, 0.0645], ["Se", 0.758, 0.3647, 0.9956], ["Se", 0.7577, 0.3635, 0.1352], ["W", 0.2583, 0.0312, 0.0646], ["Se", 0.9236, 0.6963, 0.9959], ["Se", 0.9264, 0.6993, 0.134], ["W", 0.0913, 0.1987, 0.0649], ["Se", 0.7575, 0.8643, 0.9952], ["Se", 0.7581, 0.8641, 0.1341], ["W", 0.257, 0.5305, 0.0643], ["Se", 0.9242, 0.1982, 0.9955], ["Se", 0.9244, 0.1976, 0.1344], ["W", 0.4247, 0.8662, 0.0645], ["Se", 0.0897, 0.5302, 0.9953], ["Se", 0.0916, 0.5315, 0.1343], ["W", 0.4243, 0.3645, 0.065], ["Se", 0.0912, 0.0318, 0.9956], ["Se", 0.0913, 0.0314, 0.134], ["W", 0.5918, 0.6977, 0.0645], ["Se", 0.2575, 0.3638, 0.9953], ["Se", 0.2578, 0.3652, 0.1344], ["W", 0.7578, 0.0308, 0.0648], ["Se", 0.4244, 0.6995, 0.9957], ["Se", 0.4244, 0.698, 0.1335], ["W", 0.5916, 0.1982, 0.065], ["Se", 0.2582, 0.8651, 0.9948], ["Se", 0.2583, 0.865, 0.1342], ["W", 0.7587, 0.5303, 0.0659], ["Se", 0.425, 0.1985, 0.9952], ["Se", 0.4243, 0.1976, 0.1344], ["W", 0.9242, 0.8646, 0.0647], ["Se", 0.5938, 0.5302, 0.9965], ["Se", 0.5913, 0.5313, 0.1346], ["W", 0.9241, 0.3644, 0.0652], ["Se", 0.5921, 0.0325, 0.9951], ["Se", 0.5913, 0.0312, 0.1343], ["O", 0.2025, 0.5194, 0.6661], ["Lu", 0.483, 0.3244, 0.6837], ["O", 0.9251, 0.1259, 0.3325], ["Ta", 0.7077, 0.4597, 0.4657], ["Lu", 0.4332, 0.2804, 0.5498], ["Lu", 0.7671, 0.4683, 0.7644], ["O", 0.8037, 0.5961, 0.6908], ["Lu", 0.6575, 0.676, 0.7014], ["Lu", 0.9206, 0.7788, 0.3694], ["O", 0.5734, 0.4823, 0.7486], ["O", 0.9769, 0.9058, 0.6443], ["O", 0.1537, 0.4389, 0.7741], ["O", 0.0144, 0.9292, 0.3074], ["O", 0.3367, 0.0541, 0.5404], ["O", 0.3168, 0.3728, 0.7051], ["O", 0.5675, 0.477, 0.505], ["O", 0.3615, 0.4367, 0.4087], ["Ta", 0.5396, 0.1473, 0.7894], ["O", 0.2285, 0.2331, 0.3031], ["O", 0.7871, 0.35, 0.4322], ["O", 0.3079, 0.2121, 0.6267], ["O", 0.6683, 0.8824, 0.7534], ["O", 0.1087, 0.0824, 0.4096], ["Ta", 0.0725, 0.0996, 0.335], ["Lu", 0.9322, 0.2605, 0.7415], ["O", 0.3687, 0.1581, 0.7403], ["O", 0.4274, 0.598, 0.7971], ["O", 0.666, 0.1006, 0.8179], ["O", 0.8434, 0.9511, 0.5287], ["Lu", 0.1868, 0.3229, 0.6211], ["Ta", 0.7612, 0.4438, 0.3159], ["O", 0.8847, 0.3824, 0.8141], ["O", 0.4195, 0.9845, 0.4444], ["O", 0.8266, 0.8881, 0.8569], ["O", 0.9073, 0.116, 0.8004], ["Ta", 0.7333, 0.97, 0.8191], ["Ta", 0.8752, 0.7654, 0.8232], ["O", 0.9782, 0.4776, 0.721], ["O", 0.6247, 0.4128, 0.3897], ["Lu", 0.7364, 0.9734, 0.4513], ["O", 0.2544, 0.6846, 0.389], ["Ta", 0.0797, 0.6298, 0.4086], ["Lu", 0.2507, 0.0201, 0.4508], ["Lu", 0.0533, 0.144, 0.4888], ["O", 0.391, 0.1607, 0.3846], ["O", 0.656, 0.0793, 0.4065], ["O", 0.5782, 0.797, 0.3914], ["O", 0.5698, 0.8994, 0.5063], ["Lu", 0.8484, 0.2457, 0.3662], ["O", 0.0656, 0.139, 0.5781], ["O", 0.0374, 0.3923, 0.5872], ["Ta", 0.689, 0.2017, 0.6311], ["O", 0.2471, 0.6396, 0.8683], ["O", 0.1061, 0.8133, 0.4136], ["O", 0.807, 0.4585, 0.5287], ["O", 0.6432, 0.2644, 0.7208], ["O", 0.8304, 0.6503, 0.4542], ["O", 0.8367, 0.389, 0.6373], ["O", 0.4482, 0.5517, 0.3067], ["O", 0.8431, 0.7983, 0.752], ["O", 0.7727, 0.1174, 0.6757], ["O", 0.0222, 0.6589, 0.6239], ["O", 0.0478, 0.1946, 0.6929], ["O", 0.5612, 0.2451, 0.4832], ["O", 0.8535, 0.8754, 0.431], ["Lu", 0.5556, 0.6413, 0.5669], ["O", 0.3734, 0.0177, 0.8211], ["O", 0.5328, 0.025, 0.6191], ["O", 0.0613, 0.5802, 0.4809], ["O", 0.0692, 0.9277, 0.5146], ["O", 0.3598, 0.4358, 0.5657], ["O", 0.0549, 0.8563, 0.8776], ["O", 0.7232, 0.6732, 0.335], ["O", 0.7439, 0.1918, 0.5589], ["O", 0.6747, 0.8244, 0.6323], ["Ta", 0.8841, 0.8156, 0.5019], ["O", 0.7233, 0.6041, 0.8392], ["O", 0.221, 0.9214, 0.6708], ["Lu", 0.9994, 0.776, 0.6991], ["Lu", 0.4221, 0.7849, 0.4421], ["Ta", 0.5894, 0.7132, 0.3247], ["O", 0.814, 0.5611, 0.2507], ["Lu", 0.8793, 0.0116, 0.6233], ["Lu", 0.7633, 0.5258, 0.6059], ["Ta", 0.3111, 0.5234, 0.7283], ["O", 0.5918, 0.3135, 0.8258], ["O", 0.8703, 0.3795, 0.2957], ["Lu", 0.5253, 0.051, 0.528], ["Lu", 0.1778, 0.1579, 0.7512], ["O", 0.1357, 0.3675, 0.4873], ["Ta", 0.5611, 0.1807, 0.406], ["O", 0.8979, 0.1775, 0.4564], ["O", 0.4484, 0.5377, 0.8988], ["O", 0.9173, 0.5874, 0.36], ["O", 0.4142, 0.6271, 0.4958], ["O", 0.4734, 0.9917, 0.7311], ["Lu", 0.1744, 0.0109, 0.5995], ["Ta", 0.2841, 0.9368, 0.745], ["O", 0.039, 0.434, 0.3866], ["Lu", 0.5013, 0.4423, 0.832], ["Lu", 0.4194, 0.3552, 0.3419], ["Lu", 0.5627, 0.899, 0.6802], ["Lu", 0.0895, 0.5768, 0.8053], ["Lu", 0.9314, 0.3625, 0.5027], ["O", 0.2138, 0.7507, 0.7544], ["O", 0.6488, 0.2396, 0.3357], ["Ta", 0.0293, 0.5065, 0.6434], ["O", 0.2802, 0.2832, 0.823], ["O", 0.1185, 0.9459, 0.7678], ["O", 0.7722, 0.6958, 0.5578], ["O", 0.5694, 0.8471, 0.8661], ["O", 0.957, 0.6616, 0.7936], ["Ta", 0.3191, 0.434, 0.4823], ["Ta", 0.4214, 0.6694, 0.8678], ["O", 0.4559, 0.6802, 0.6938], ["O", 0.5885, 0.2978, 0.6115], ["O", 0.5765, 0.3899, 0.2789], ["O", 0.5785, 0.5282, 0.6329], ["O", 0.2784, 0.2376, 0.4896], ["O", 0.6317, 0.8342, 0.2635], ["H", 0.1246, 0.4375, 0.3816], ["H", 0.5896, 0.448, 0.2477], ["H", 0.9015, 0.5809, 0.2372], ["H", 0.7178, 0.9167, 0.2606], ["H", 0.0568, 0.9107, 0.9093], ["H", 0.1404, 0.9046, 0.8572], ["H", 0.84, 0.3286, 0.8464], ["H", 0.2276, 0.3108, 0.8451]]}, "definitions": "The barrier for holes is the channel's valence edge less the insulator's, and that for electrons is the insulator's conduction edge less the channel's. By our own rule, the glass's valence edge passes over one filled level for every 20 anions, which in oxides usually puts it 0.2 to 0.7 eV under the highest, and with nitrogen can put it further. Its conduction edge passes over up to as many empty levels that are spread over fewer than ten atoms.", "run_times": ["r²SCAN and HSE06 on the channel in our DFT code, 2 runs (3 to 12 atoms): 24 to 45 s each on 16 vCPUs (AMD EPYC, Intel Xeon).", "melt, quench and vibrations of the glass with PET-MAD, 6 runs (99 atoms): 1,550 to 3,095 s each on 4 vCPUs (AMD EPYC).", "r²SCAN relaxation of the glass in our DFT code, 6 runs (99 atoms): 196 to 558 s each on 16 vCPUs (AMD EPYC, Intel Xeon).", "levels of the glass in our DFT code, once with HSE06 and twice with dielectric-dependent PBE0, 6 runs (99 atoms): 344 to 641 s each on 16 vCPUs (AMD EPYC).", "melt and quench of the film with PET-MAD, 16 runs (128 atoms): 2,063 to 2,522 s each on 4 vCPUs (AMD EPYC).", "relaxation of the sheet on the film with PET-MAD and D3, 16 runs (164 atoms): 469 to 928 s each on 4 vCPUs (AMD EPYC).", "r²SCAN+rVV10 relaxation of the stack in our DFT code, 16 runs (164 atoms): 103 to 261 s each on 16 vCPUs (AMD EPYC)."]}